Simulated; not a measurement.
{"formula": "Mg2CdTeSe2", "space_group": "Cmc2_1", "property": "infrared spectrum", "method": {"name": "r²SCAN+rVV10, from the harmonic vibrations at Γ and the Born charges, with the response to a field in r²SCAN", "program": "dft", "known_error": "In our tests of r²SCAN on 200 measured infrared and Raman lines of 41 crystals, half of the frequencies were within 1.6% and nine in ten within 7%, soft ones worst, but no intensity was compared with a measurement."}, "notes": ["By symmetry, the optical modes are 8A2, seen in Raman spectra alone; and 9A1 + 7B1 + 9B2, seen in both Raman and infrared spectra.", "Only a few kinds of bond are examined in naming a mode's motion, so it may also stretch others.", "The lines are at their harmonic, transverse frequencies. Stability away from Γ wasn't calculated. Intensities are areas, averaged over directions and for a mole of the formula as it's written. A relative one has the largest as 100, and is null where symmetry forbids the line. Brackets give the direction of the field that is absorbed. Only the main shares of the kinetic energy are given.", "The values leave out spin–orbit coupling.", "The remaining notes are on the crystal's structure and ground state.", "The gap in r²SCAN+rVV10 is typically 20 to 30% too narrow, by our tests.", "With spin–orbit coupling a gap in r²SCAN+rVV10 is usually too narrow, so it needn't be nearer the real one than the gap without."], "caution": "Some of these results are doubtful; see the notes after them.", "values": {"infrared_active_lines": 25, "strongest_line_cm-1": 277, "its_intensity_km_per_mol": 316, "total_intensity_km_per_mol": 1427, "highest_polar_longitudinal_frequency_cm-1": 318, "lines": [{"frequency_cm-1": 40, "symmetry": "A1 (∥ c)", "relative_intensity": 0, "raman_active": true, "kinetic_energy": "Cd 40%, Te 32%, Se 21%"}, {"frequency_cm-1": 40, "symmetry": "A2", "relative_intensity": null, "raman_active": true, "kinetic_energy": "Cd 38%, Se 33%, Te 22%"}, {"frequency_cm-1": 57, "symmetry": "B2 (∥ b)", "relative_intensity": 0, "raman_active": true, "kinetic_energy": "Cd 57%, Te 33%"}, {"frequency_cm-1": 64, "symmetry": "A1 (∥ c)", "relative_intensity": 2, "raman_active": true, "kinetic_energy": "Se 44%, Cd 30%"}, {"frequency_cm-1": 72, "symmetry": "A2", "relative_intensity": null, "raman_active": true, "kinetic_energy": "Te 48%, Cd 22%, Se 18%"}, {"frequency_cm-1": 73, "symmetry": "B2 (∥ b)", "relative_intensity": 1, "raman_active": true, "kinetic_energy": "Se 48%, Cd 23%"}, {"frequency_cm-1": 76, "symmetry": "B1 (∥ a)", "relative_intensity": 0, "raman_active": true, "kinetic_energy": "Te 37%, Cd 35%, Se 16%"}, {"frequency_cm-1": 88, "symmetry": "A1 (∥ c)", "relative_intensity": 0, "raman_active": true, "kinetic_energy": "Se 58%, Cd 21%, Mg 19%"}, {"frequency_cm-1": 91, "symmetry": "A2", "relative_intensity": null, "raman_active": true, "kinetic_energy": "Se 71%, Mg 23%"}, {"frequency_cm-1": 97, "symmetry": "B1 (∥ a)", "relative_intensity": 0, "raman_active": true, "kinetic_energy": "Se 72%, Mg 23%"}, {"frequency_cm-1": 124, "symmetry": "A1 (∥ c)", "relative_intensity": 3, "raman_active": true, "kinetic_energy": "Te 59%, Cd 25%"}, {"frequency_cm-1": 131, "symmetry": "B2 (∥ b)", "relative_intensity": 0, "raman_active": true, "kinetic_energy": "Te 46%, Se 33%, Cd 17%"}, {"frequency_cm-1": 139, "symmetry": "B2 (∥ b)", "relative_intensity": 9, "raman_active": true, "kinetic_energy": "Cd 45%, Te 45%"}, {"frequency_cm-1": 140, "symmetry": "B1 (∥ a)", "relative_intensity": 0, "raman_active": true, "kinetic_energy": "Se 68%, Te 20%"}, {"frequency_cm-1": 143, "symmetry": "A2", "relative_intensity": null, "raman_active": true, "kinetic_energy": "Se 79%"}, {"frequency_cm-1": 145, "symmetry": "A1 (∥ c)", "relative_intensity": 16, "raman_active": true, "kinetic_energy": "Te 59%, Cd 37%"}, {"frequency_cm-1": 159, "symmetry": "B2 (∥ b)", "relative_intensity": 9, "raman_active": true, "kinetic_energy": "Se 61%, Cd 29%", "motion": "stretches Cd–Se"}, {"frequency_cm-1": 161, "symmetry": "B2 (∥ b)", "relative_intensity": 0, "raman_active": true, "kinetic_energy": "Se 71%, Te 22%"}, {"frequency_cm-1": 166, "symmetry": "A1 (∥ c)", "relative_intensity": 4, "raman_active": true, "kinetic_energy": "Se 75%, Cd 22%", "motion": "stretches Cd–Se"}, {"frequency_cm-1": 169, "symmetry": "A2", "relative_intensity": null, "raman_active": true, "kinetic_energy": "Se 61%, Cd 36%", "motion": "stretches Cd–Se"}, {"frequency_cm-1": 174, "symmetry": "B1 (∥ a)", "relative_intensity": 27, "raman_active": true, "kinetic_energy": "Se 68%, Cd 30%", "motion": "stretches Cd–Se"}, {"frequency_cm-1": 247, "symmetry": "A1 (∥ c)", "relative_intensity": 13, "raman_active": true, "kinetic_energy": "Mg 94%"}, {"frequency_cm-1": 248, "symmetry": "B1 (∥ a)", "relative_intensity": 63, "raman_active": true, "kinetic_energy": "Mg 81%"}, {"frequency_cm-1": 250, "symmetry": "A2", "relative_intensity": null, "raman_active": true, "kinetic_energy": "Mg 83%"}, {"frequency_cm-1": 252, "symmetry": "B2 (∥ b)", "relative_intensity": 37, "raman_active": true, "kinetic_energy": "Mg 88%"}, {"frequency_cm-1": 275, "symmetry": "A2", "relative_intensity": null, "raman_active": true, "kinetic_energy": "Mg 76%, Se 24%", "motion": "stretches Mg–Se"}, {"frequency_cm-1": 275, "symmetry": "A1 (∥ c)", "relative_intensity": 16, "raman_active": true, "kinetic_energy": "Mg 76%, Se 24%", "motion": "stretches Mg–Se"}, {"frequency_cm-1": 276, "symmetry": "B1 (∥ a)", "relative_intensity": 1, "raman_active": true, "kinetic_energy": "Mg 76%, Se 24%", "motion": "stretches Mg–Se"}, {"frequency_cm-1": 277, "symmetry": "A1 (∥ c)", "relative_intensity": 100, "raman_active": true, "kinetic_energy": "Mg 76%, Se 24%", "motion": "stretches Mg–Se"}, {"frequency_cm-1": 282, "symmetry": "B2 (∥ b)", "relative_intensity": 83, "raman_active": true, "kinetic_energy": "Mg 77%, Se 23%", "motion": "stretches Mg–Se"}, {"frequency_cm-1": 285, "symmetry": "B1 (∥ a)", "relative_intensity": 57, "raman_active": true, "kinetic_energy": "Mg 91%", "motion": "stretches Mg–Se"}, {"frequency_cm-1": 286, "symmetry": "A2", "relative_intensity": null, "raman_active": true, "kinetic_energy": "Mg 91%", "motion": "stretches Mg–Se"}, {"frequency_cm-1": 295, "symmetry": "B2 (∥ b)", "relative_intensity": 7, "raman_active": true, "kinetic_energy": "Mg 94%", "motion": "stretches Mg–Se"}]}, "structure": {"cell": {"a": 13.077, "b": 7.498, "c": 7.064}, "sites": [["Mg", "8b", 0.1778, 0.156, 0], ["Cd", "4a", 0, 0.3163, 0.4743], ["Te", "4a", 0, 0.3206, 0.8734], ["Se", "8b", 0.1733, 0.1613, 0.3641]], "relaxed_in": "r²SCAN+rVV10", "starting_structure": "a calculated one from the Alexandria database"}, "ground_state": {"method": "r²SCAN+rVV10", "program": "dft", "energy_above_hull_meV_per_atom": 57, "magnetic_order": "none"}, "notes_on_the_results": {"notes": ["The second strongest line, at 282 cm⁻¹, is 83% as strong as the strongest, so a small error could make them change places.", "The Born charges, as means over directions and each element's atoms, are 1.93 for Mg, 2.13 for Cd, −1.83 for Te and −2.09 for Se."]}, "run_times": {"this_property": ["r²SCAN+rVV10 finite-difference Γ-point phonons with their ground state (12 atoms, 48 k-points): 6.8 min on 4 vCPUs (Intel Xeon Platinum 8488C).", "r²SCAN DFPT permittivity and Born charges with their ground state (12 atoms, 48 k-points, further k-points of its own for the field's response): 2.1 min on 4 vCPUs (Intel Xeon 6975P-C).", "Together these used 36 vCPU-minutes."]}}